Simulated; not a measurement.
{"series": "The ions of NbOₙBr, in the gas", "what_changes": "the number of O ligands, n", "about": "These values are gathered from the members' own records, and the series may have further members that aren't given here. A pair of members is compared in the methods that have both. The methods disagree on it if two put it in opposite orders, each by more than any stated margin, and it's otherwise too close to tell if one is within that margin. Signs are counted likewise. A percentage is null where the mean size is within the margin. Agreement between methods doesn't show that they're right.", "quantities": [{"quantity": "the vertical ionisation energy, in eV", "methods_and_checks": ["Single points in PySCF, in a triple-zeta basis with diffuse functions (quadruple zeta for CCSD(T)), on ωB97X-D3(BJ) structures, with a shared spin–orbit shift and, unless the value is vertical, zero-point energy. A member may never have been made. The check that follows covers only the members that are marked as within it. On 24 measured vertical ionisation energies of transition metals' compounds (d⁰ and d¹⁰ halides and oxides, metallocenes and two carbonyls), ωB97M-V is off by a mean of 0.22 eV (2.3%), which passes the limit of 5% that was set beforehand, as do its trends."], "members": [{"member": "NbBr", "ωB97M-V": 7.22, "PBE0-D3(BJ)": 7.29, "r²SCAN-D4": 7.29, "B2GP-PLYP-D3(BJ)": 7.14, "CCSD(T)": 7.18}, {"member": "NbOBr", "ωB97M-V": 7.97, "PBE0-D3(BJ)": 7.98, "r²SCAN-D4": 7.91, "B2GP-PLYP-D3(BJ)": 7.78, "CCSD(T)": 7.84}, {"member": "NbO2Br", "note": "In the reference determinant of B2GP-PLYP-D3(BJ), NbO2Br⁺ at the neutral's structure is a mixture of spins (⟨S²⟩ is 0.92, against 0.75 for a pure doublet), which makes B2GP-PLYP-D3(BJ) less sure.", "ωB97M-V": 11.09, "PBE0-D3(BJ)": 10.82, "r²SCAN-D4": 10.58, "B2GP-PLYP-D3(BJ)": 11.39, "CCSD(T)": 11.14}], "agreement": {"margin": 0.05, "all methods": {"on_each_member's_sign": {"agree": 3, "disagree": 0}, "on_each_pair's_order": {"agree": 3, "disagree": 0}}, "PBE0-D3(BJ) against ωB97M-V": {"on_each_member's_sign": {"agree": 3, "disagree": 0}, "on_each_pair's_order": {"agree": 3, "disagree": 0}, "mean_difference": -0.0633, "mean_absolute_difference_as_percent_of_the_mean_size": 1.3, "mean_absolute_difference_in_changes_between_members_as_percent_of_their_mean_size": 8.8}, "r²SCAN-D4 against ωB97M-V": {"on_each_member's_sign": {"agree": 3, "disagree": 0}, "on_each_pair's_order": {"agree": 3, "disagree": 0}, "mean_difference": -0.167, "mean_absolute_difference_as_percent_of_the_mean_size": 2.4, "mean_absolute_difference_in_changes_between_members_as_percent_of_their_mean_size": 15.0}, "B2GP-PLYP-D3(BJ) against ωB97M-V": {"on_each_member's_sign": {"agree": 3, "disagree": 0}, "on_each_pair's_order": {"agree": 3, "disagree": 0}, "mean_difference": 0.01, "mean_absolute_difference_as_percent_of_the_mean_size": 2.2, "mean_absolute_difference_in_changes_between_members_as_percent_of_their_mean_size": 12.7}, "CCSD(T) against ωB97M-V": {"on_each_member's_sign": {"agree": 3, "disagree": 0}, "on_each_pair's_order": {"agree": 3, "disagree": 0}, "mean_difference": -0.04, "mean_absolute_difference_as_percent_of_the_mean_size": 0.8, "mean_absolute_difference_in_changes_between_members_as_percent_of_their_mean_size": 4.7}}}, {"quantity": "the adiabatic ionisation energy, in eV", "methods_and_checks": ["Single points in PySCF, in a triple-zeta basis with diffuse functions (quadruple zeta for CCSD(T)), on ωB97X-D3(BJ) structures, with a shared spin–orbit shift and, unless the value is vertical, zero-point energy. A member may never have been made. Each ion has the lowest form that any start reached. Other isomers weren't searched for, and may lie lower. The check that follows covers only the members that are marked as within it. On 23 measured adiabatic ionisation energies of transition metals' compounds (small oxides, carbonyls, Cp compounds and three monofluorides), ωB97M-V is off by a mean of 0.22 eV (2.9%), which passes the limit of 5% that was set beforehand, as do its trends."], "members": [{"member": "NbBr", "ωB97M-V": 7.12, "PBE0-D3(BJ)": 7.18, "r²SCAN-D4": 7.22, "B2GP-PLYP-D3(BJ)": 7.03, "CCSD(T)": 7.07}, {"member": "NbOBr", "ωB97M-V": 7.84, "PBE0-D3(BJ)": 7.84, "r²SCAN-D4": 7.79, "B2GP-PLYP-D3(BJ)": 7.69, "CCSD(T)": 7.76}, {"member": "NbO2Br", "ωB97M-V": 10.67, "PBE0-D3(BJ)": 10.48, "r²SCAN-D4": 10.37, "B2GP-PLYP-D3(BJ)": 10.79, "CCSD(T)": 10.76}], "agreement": {"margin": 0.05, "all methods": {"on_each_member's_sign": {"agree": 3, "disagree": 0}, "on_each_pair's_order": {"agree": 3, "disagree": 0}}, "PBE0-D3(BJ) against ωB97M-V": {"on_each_member's_sign": {"agree": 3, "disagree": 0}, "on_each_pair's_order": {"agree": 3, "disagree": 0}, "mean_difference": -0.0433, "mean_absolute_difference_as_percent_of_the_mean_size": 1.0, "mean_absolute_difference_in_changes_between_members_as_percent_of_their_mean_size": 7.0}, "r²SCAN-D4 against ωB97M-V": {"on_each_member's_sign": {"agree": 3, "disagree": 0}, "on_each_pair's_order": {"agree": 3, "disagree": 0}, "mean_difference": -0.0833, "mean_absolute_difference_as_percent_of_the_mean_size": 1.8, "mean_absolute_difference_in_changes_between_members_as_percent_of_their_mean_size": 11.3}, "B2GP-PLYP-D3(BJ) against ωB97M-V": {"on_each_member's_sign": {"agree": 3, "disagree": 0}, "on_each_pair's_order": {"agree": 3, "disagree": 0}, "mean_difference": -0.04, "mean_absolute_difference_as_percent_of_the_mean_size": 1.4, "mean_absolute_difference_in_changes_between_members_as_percent_of_their_mean_size": 7.6}, "CCSD(T) against ωB97M-V": {"on_each_member's_sign": {"agree": 3, "disagree": 0}, "on_each_pair's_order": {"agree": 3, "disagree": 0}, "mean_difference": -0.0133, "mean_absolute_difference_as_percent_of_the_mean_size": 0.9, "mean_absolute_difference_in_changes_between_members_as_percent_of_their_mean_size": 4.8}}}, {"quantity": "the adiabatic electron affinity, in eV", "methods_and_checks": ["Single points in PySCF, in a triple-zeta basis with diffuse functions (quadruple zeta for CCSD(T)), on ωB97X-D3(BJ) structures, with a shared spin–orbit shift and, unless the value is vertical, zero-point energy. A member may never have been made. Each ion has the lowest form that any start reached. Other isomers weren't searched for, and may lie lower. The check that follows covers only the members that are marked as within it. On 36 measured adiabatic electron affinities of transition metals' compounds (mostly oxides and carbonyls, with only two halides), ωB97M-V is off by a mean of 0.20 eV (9.8%), which passes the limit of 12% that was set beforehand, as do its trends."], "members": [{"member": "NbBr", "note": "The quartet of NbBr⁻ lies too close to its sextet to be sure of its spin.", "ωB97M-V": 1.12, "PBE0-D3(BJ)": 1.2, "r²SCAN-D4": 1.25, "B2GP-PLYP-D3(BJ)": 1.06, "CCSD(T)": 1.18}, {"member": "NbOBr", "ωB97M-V": 1.69, "PBE0-D3(BJ)": 1.73, "r²SCAN-D4": 1.71, "B2GP-PLYP-D3(BJ)": 1.64, "CCSD(T)": 1.78}, {"member": "NbO2Br", "ωB97M-V": 2.48, "PBE0-D3(BJ)": 2.46, "r²SCAN-D4": 2.46, "B2GP-PLYP-D3(BJ)": 2.35, "CCSD(T)": 2.48}], "agreement": {"margin": 0.05, "all methods": {"on_each_member's_sign": {"agree": 3, "disagree": 0}, "on_each_pair's_order": {"agree": 3, "disagree": 0}}, "PBE0-D3(BJ) against ωB97M-V": {"on_each_member's_sign": {"agree": 3, "disagree": 0}, "on_each_pair's_order": {"agree": 3, "disagree": 0}, "mean_difference": 0.0333, "mean_absolute_difference_as_percent_of_the_mean_size": 2.6, "mean_absolute_difference_in_changes_between_members_as_percent_of_their_mean_size": 7.4}, "r²SCAN-D4 against ωB97M-V": {"on_each_member's_sign": {"agree": 3, "disagree": 0}, "on_each_pair's_order": {"agree": 3, "disagree": 0}, "mean_difference": 0.0433, "mean_absolute_difference_as_percent_of_the_mean_size": 3.2, "mean_absolute_difference_in_changes_between_members_as_percent_of_their_mean_size": 11.0}, "B2GP-PLYP-D3(BJ) against ωB97M-V": {"on_each_member's_sign": {"agree": 3, "disagree": 0}, "on_each_pair's_order": {"agree": 3, "disagree": 0}, "mean_difference": -0.08, "mean_absolute_difference_as_percent_of_the_mean_size": 4.5, "mean_absolute_difference_in_changes_between_members_as_percent_of_their_mean_size": 5.9}, "CCSD(T) against ωB97M-V": {"on_each_member's_sign": {"agree": 3, "disagree": 0}, "on_each_pair's_order": {"agree": 3, "disagree": 0}, "mean_difference": 0.05, "mean_absolute_difference_as_percent_of_the_mean_size": 2.8, "mean_absolute_difference_in_changes_between_members_as_percent_of_their_mean_size": 6.6}}}, {"quantity": "the peak of the total cross section for ionisation by electrons, in Å²", "methods_and_checks": ["The binary-encounter-Bethe (BEB) model, on PySCF's Hartree–Fock orbitals with its threshold moved to DFT's ionisation energy, or on G₀W₀'s levels from ωB97X-D3(BJ). Both have core potentials beyond Ne. On 1 measured peak cross section of a transition metal's compound, BEB on Hartree–Fock's levels is off by 0.30 Å² (2.0%), but that is too few to judge."], "members": [{"member": "NbBr", "BEB on Hartree–Fock's levels": 10.6, "BEB on G₀W₀'s levels": 11.9}, {"member": "NbOBr", "BEB on Hartree–Fock's levels": 10.3, "BEB on G₀W₀'s levels": 11.6}, {"member": "NbO2Br", "BEB on Hartree–Fock's levels": 10.2, "BEB on G₀W₀'s levels": 11.7}], "agreement": {"BEB on G₀W₀'s levels against BEB on Hartree–Fock's levels": {"on_each_member's_sign": {"agree": 3, "disagree": 0}, "on_each_pair's_order": {"agree": 2, "disagree": 1}, "mean_difference": 1.37, "mean_absolute_difference_as_percent_of_the_mean_size": 13.2, "mean_absolute_difference_in_changes_between_members_as_percent_of_their_mean_size": 50.0}}}, {"quantity": "the mean static electronic polarisability, in Å³", "methods_and_checks": ["ωB97M-V without its VV10 term, in PySCF, with all electrons in x2c-TZVPPall and diffuse functions. The polarisability is the electronic part alone, from the dipole in small static fields. The check that follows covers only the members that are marked as within it. On 16 measured polarisabilities (of hydrides, halides, three metallocenes and OsO4), ωB97M-V is off by a mean of 0.31 Å³ (3.6%), which passes the limit of 6% that was set beforehand, as do its trends."], "members": [{"member": "NbBr", "ωB97M-V": 14.5}, {"member": "NbOBr", "ωB97M-V": 11.6}, {"member": "NbO2Br", "ωB97M-V": 9.32}]}]}